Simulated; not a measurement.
{"formula": "BeSiAsP", "space_group": "I2_12_12_1", "property": "Seebeck coefficient against doping and temperature", "of": {"carriers": "electrons"}, "method": {"name": "Boltzmann equation at a constant relaxation time, on r²SCAN's bands with spin–orbit coupling", "program": "The DFT code and BoltzTraP2 26.3.1", "known_error": "In our only tests with gaps over 1 eV in r²SCAN, on three oxides and TiCoSb, whose gaps reach 2.2 eV, it fell short of all 14 measured coefficients, typically by a third."}, "notes": ["BoltzTraP2 interpolated the bands from 478 k-points that symmetry leaves distinct, and misses further points near the edges by about 1 meV.", "Each mass is that of one parabolic band with as many electrons and the same conductivity or Seebeck coefficient.", "The values without an axis are for grains of all orientations side by side.", "While one sign of carrier conducts, the coefficient depends on how the relaxation time changes with energy, and not on its length. The second set of values has scattering in proportion to the density of states, which in doped crystals missed measurements by more, nearly always falling short, and sometimes had the wrong sign.", "Doping only moves the Fermi level in the static crystal's bands, which is crude at 10²¹ per cm³. Phonon drag and polarons are left out, and whether the crystal can be so doped or so heated isn't calculated.", "The remaining notes are on the crystal's structure and ground state.", "The gap in r²SCAN is typically 20 to 30% too narrow, by our tests."], "caution": "Some of these results are doubtful; see the notes after them.", "structure": {"cell": {"a": 5.221, "b": 5.233, "c": 10.416}, "sites": [["Be", "4c", 0, 0.25, 0.119], ["Si", "4c", 0, 0.25, 0.6213], ["As", "4a", 0.7692, 0, 0.25], ["P", "4b", 0.25, 0.0107, 0]], "relaxed_in": "r²SCAN", "starting_structure": "a calculated one from the Open Quantum Materials Database"}, "values": {"net_doping_per_cm3": [1e+18, 1e+19, 1e+20, 1e+21], "seebeck_coefficient_microvolt_per_K": {"300 K": [-373, -188, -71, -36], "600 K": [-485, -292, -141, -69], "900 K": [-561, -372, -202, -99]}, "seebeck_coefficient_with_scattering_by_density_of_states_microvolt_per_K": {"300 K": [-314, -135, -24, -11], "600 K": [-408, -216, -63, -19], "900 K": [-467, -274, -104, -32]}, "seebeck_coefficient_by_axis_microvolt_per_K": {"a": {"300 K": [-375, -190, -77, -40], "600 K": [-495, -303, -157, -75], "900 K": [-579, -392, -223, -106]}, "b": {"300 K": [-374, -189, -81, -42], "600 K": [-498, -308, -164, -78], "900 K": [-587, -400, -231, -110]}, "c": {"300 K": [-372, -187, -63, -23], "600 K": [-474, -280, -121, -50], "900 K": [-537, -345, -171, -76]}}, "conductivity_over_relaxation_time_1e18_per_ohm_m_s": {"300 K": [0.075, 0.72, 6.2, 50], "600 K": [0.067, 0.67, 6.1, 50], "900 K": [0.063, 0.62, 5.9, 50]}, "conductivity_over_relaxation_time_by_axis_1e18_per_ohm_m_s": {"a": {"300 K": [0.056, 0.55, 4.9, 55], "600 K": [0.053, 0.52, 5.1, 55], "900 K": [0.053, 0.52, 5.2, 54]}, "b": {"300 K": [0.047, 0.46, 4.1, 52], "600 K": [0.045, 0.44, 4.4, 52], "900 K": [0.046, 0.46, 4.7, 52]}, "c": {"300 K": [0.12, 1.2, 9.6, 43], "600 K": [0.1, 1.0, 8.8, 43], "900 K": [0.09, 0.88, 7.7, 43]}}, "undoped_seebeck_coefficient_microvolt_per_K": {"600 K": -21, "900 K": 20}, "undoped_seebeck_coefficient_with_scattering_by_density_of_states_microvolt_per_K": {"600 K": -566, "900 K": -378}, "undoped_seebeck_coefficient_by_axis_microvolt_per_K": {"a": {"600 K": 131, "900 K": 94}, "b": {"600 K": 223, "900 K": 150}, "c": {"600 K": -283, "900 K": -129}}, "undoped_conductivity_over_relaxation_time_1e18_per_ohm_m_s": {"600 K": 9.6e-05, "900 K": 0.0072}, "undoped_conductivity_over_relaxation_time_by_axis_1e18_per_ohm_m_s": {"a": {"600 K": 8.6e-05, "900 K": 0.0066}, "b": {"600 K": 7.9e-05, "900 K": 0.0062}, "c": {"600 K": 0.00012, "900 K": 0.0086}}, "undoped_carriers_of_each_sign_per_cm3": {"600 K": 760000000000000.0, "900 K": 5.9e+16}, "fermi_level_above_the_conduction_band_bottom_eV": {"300 K": [-0.05, 0.02, 0.17, 0.48], "600 K": [-0.15, -0.03, 0.15, 0.47], "900 K": [-0.29, -0.11, 0.11, 0.45]}, "conductivity_mass_in_electron_masses": {"300 K": [0.38, 0.39, 0.45, 0.56], "600 K": [0.42, 0.42, 0.46, 0.56], "900 K": [0.45, 0.46, 0.48, 0.57]}, "seebeck_mass_in_electron_masses": {"300 K": [0.39, 0.4, 0.53, 1.2], "600 K": [0.47, 0.48, 0.6, 1.2], "900 K": [0.59, 0.6, 0.7, 1.2]}, "highest_power_factor_over_relaxation_time_1e10_W_per_m_K2_s": {"300 K": 6.4, "600 K": 24, "900 K": 48}, "doping_at_that_power_factor_per_cm3": {"300 K": 1e+21, "600 K": 1e+21, "900 K": 1e+21}, "seebeck_coefficient_at_that_power_factor_microvolt_per_K": {"300 K": -36, "600 K": -69, "900 K": -99}, "with_a_coefficient_of_at_least_100_microvolt_per_K": {"highest_power_factor_over_relaxation_time_1e10_W_per_m_K2_s": {"300 K": 2.9, "600 K": 17, "900 K": 48}, "doping_at_that_power_factor_per_cm3": {"300 K": 4e+19, "600 K": 3e+20, "900 K": 1e+21}, "seebeck_coefficient_at_that_power_factor_microvolt_per_K": {"300 K": -103, "600 K": -100, "900 K": -100}}, "gap_of_these_bands_eV": 1.1}, "ground_state": {"method": "r²SCAN", "program": "dft", "energy_above_hull_meV_per_atom": 8, "magnetic_order": "none"}, "notes_on_the_results": {"notes": ["The bands have a gap of 1.10 eV, against a gap of 1.16 eV without spin–orbit coupling.", "Within 0.3 eV of their bottom, the conduction bands have minima at the zone-boundary point k = (0, 0, 1) (one valley) and at Γ (one valley, 0.21 eV higher). Here k is in the reciprocal axes of the conventional cell. Valleys with a barrier of under 15 meV between them count as one.", "The undoped values hang on the gap, and the coefficient above all on the assumption that electrons and holes have the same relaxation time. At 900 K the two sets disagree even in its sign, so the bands alone don't settle it. At 600 and 900 K they hold only for a perfect crystal, since a real one's defects can outnumber so few carriers. At 600 K the coefficient can be tens of μV/K off, since the sums count no state over 18 kT from the Fermi level. At 300 K the gap is too wide for the sums to give them.", "The highest power factor is sought among the dopings of 10¹⁷ to 10²¹ per cm³ that give the coefficient the carriers' own sign, and leave the Fermi level within 0.5 eV of the gap. At 300, 600 and 900 K it is still rising at one of those limits. At 300, 600 and 900 K its coefficient is under 100 μV/K in size, so the carriers' own conduction of heat would leave a poor thermoelectric."]}, "run_times": {"this_property": ["r²SCAN+SOC single point with band energies, 4 runs (8 atoms, 72 k-points): from 11 s (bands at 48 k-points) to 22 s (bands at 250 k-points) on 16 vCPUs (AMD EPYC), summing to 66 s.", "BoltzTraP2, band interpolation and Boltzmann transport (8 atoms, 14 bands, 478 irreducible k-points): 22 s on 4 vCPUs (AMD EPYC).", "BoltzTraP2, band interpolation and search for valleys (8 atoms, 14 bands, 478 irreducible k-points): 20 s on 4 vCPUs (AMD EPYC).", "Together these used 20 vCPU-minutes."]}}